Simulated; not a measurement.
{"formula": "RbFeH4", "space_group": "C2/m", "property": "magnetic ground state among collinear orders", "method": {"name": "r²SCAN", "program": "dft", "known_error": "On insulators without a U in our tests, it told rightly whether a magnet has a net moment or is an antiferromagnet in 124 of 135, missed measured ordered moments by 0.4 μB on average, and gave an order to 9 of 22 that really have none. Its competing phases and elements may have used any of our builds. Put on one zero, their energies agreed within 0.13 meV per atom in nine of ten, but about one magnetic run in fifty ended in another state."}, "notes": ["The moments are spins alone, and a site's is that within a sphere whose radius is about 0.4 of its atom's shortest bond.", "A label such as H1 counts that element's sites, in the structure's order.", "r²SCAN puts the magnetic metals Cr, Fe and Co too low in energy beside many of their compounds, so this crystal's energy above the hull may be too high."], "caution": "Some of these results are doubtful; see the notes after them.", "structure": {"cell": {"a": 11.172, "b": 6.056, "c": 4.543, "beta": 102.14}, "sites": [["Rb", "4i", 0.1783, 0, 0.1789], ["Fe", "4i", 0.4746, 0, 0.7275], ["H", "4g", 0, 0.3161, 0], ["H", "4i", 0.3419, 0, 0.7691], ["H", "8j", 0.0765, 0.3417, 0.5699]], "relaxed_in": "r²SCAN", "starting_structure": "a calculated one from the Alexandria database"}, "values": {"magnetic_order": "antiferromagnetic", "kind_of_order_is_decided_in_this_method": true, "net_moment_μB_per_formula_unit": 0.0, "site_moments_μB": {"Fe": [0.91, -0.91], "H1": [0.03, -0.03]}, "list_of_orders": [{"order": "the ground state's order (spins opposed in none of the Fe–Fe pairs at 2.26 Å and half at 5.85 Å)", "energy_meV_per_magnetic_atom": -0.7}, {"order": "spins opposed in none of the Fe–Fe pairs at 2.26 Å and all at 5.85 Å", "energy_meV_per_magnetic_atom": -0.2}, {"order": "parallel spins", "energy_meV_per_magnetic_atom": 0}, {"order": "spins opposed in half of the Fe–Fe pairs at 2.26 Å and half at 5.85 Å", "energy_meV_per_magnetic_atom": 1.0}, {"order": "spins opposed in all of the Fe–Fe pairs at 2.26 Å and half at 5.85 Å", "energy_meV_per_magnetic_atom": 4.1}]}, "ground_state": {"method": "r²SCAN", "program": "dft", "energy_above_hull_meV_per_atom": 72}, "notes_on_the_results": {"notes": ["By their coarse meshes of k-points, the list's energies can be several meV off.", "Another structure of this formula, one from Alexandria in space group P-1, lies 23 meV per atom below the crystal.", "Spins are parallel out to 4.54 Å, and opposed in half of the Fe–Fe pairs at 5.85 Å and in all at 6.06 Å. The spins form alternating (110) layers, 5.3 Å apart.", "This is the lowest state found from 20 collinear starts. The list's distances and energies, per Fe, are from rougher runs with fewer k-points, on the structure relaxed from parallel spins. With the two compared states relaxed and with the full k-points, this state lies 1.2 meV per Fe below parallel spins. The list leaves out further states, from +1.7 up.", "Without a U, the gap in r²SCAN of a compound with moments on an open d shell can be several times too narrow."]}}